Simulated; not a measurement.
{"what": "The least recoil energy that knocks SiCl off a surface, as in sputtering and in the ion step of plasma atomic layer etching", "surface": "β-Si₃N₄(0001) with 6.0 Cl and 6.0 NH per nm²", "kick": "It's given to the group SiCl, led by its Si, along the outward normal. All its atoms get the same velocity, whereas a real collision usually hits one. Of a recoil of the Si alone, only 44% would be the motion of the group as a whole, so its threshold could be quite different.", "series": "Other records change the material, its ending, the modifier, its coverage, the kicked atoms or the angle.", "method": "Born–Oppenheimer molecular dynamics in plane-wave PAW DFT, with r²SCAN in VASP, a cutoff of 400 eV and no dipole correction. It has Γ alone, Gaussian smearing of 0.08 eV, whose free energy it follows, and the PAW files Cl, H, N and Si.", "search": "The kicked atoms are given one common velocity, and the rest start still, at 0 K. Velocity Verlet moves them on VASP's forces, with no thermostat and a time step that keeps each move under about 0.1 Å. As bonds stretch, the electrons are solved again from spin-polarised starts, and a lower state is taken. A trial near the threshold then goes back to about where that state became the lower. The energy that it still gains is added to the outward motion of the kicked atoms and their ligands. A trial ends once the leading atom has turned back, or has come clear, with whatever it carries, by 2.5 Å more than the covalent radii's sum and at least 4 Å, or by 0.8 Å less once it's over the whole slab and pulled by under 0.2 eV/Å. One that does neither in 1.6 ps or 700 steps, or that nears the slab's next image, counts as not leaving. One that is clear counts as leaving if it has energy to spare. That is its kinetic energy along the normal, less the binding that remains and the numerical drift of the total energy, of which a hot molecule, or one with atoms that weren't kicked, is charged only its rise's share. The binding comes from the slab and the fragment calculated apart, each neutral and as it stands. Kicks are tried until one that takes it off and one that doesn't lie within 6%. That assumes that a stronger kick never does less, which can fail where the atom runs into others or can take them with it. Where that seemed likely, a weaker kick was tried too.", "limits": "This is one site and one direction, and counts only the first flight. What leaves is taken to be neutral, and the electrons stay in their lowest state that was found. Their total spin is free to change, which a real flight may be too quick for, and would then cost more. There are no vibrations, which would spread the threshold, and no spin–orbit coupling, which would lower it for a heavy open-shell atom. It isn't the ion energy at which sputtering begins, since an ion passes on only part of its energy, and that has to be turned outwards.", "check_against_measurements": "Three thresholds in r²SCAN were checked against electron-beam damage. A threshold's largest part is the energy to free an atom, which was checked by 24 elements' cohesive energies, without zero-point or spin–orbit terms. In r²SCAN those are a mean of 0.36 eV (6%) off, and the differences between elements 0.51 eV (25%), of which 94% have the right sign. The three thresholds meet the marks that were set beforehand, and those differences miss theirs, of 20%. Neither check has a surface of this sort, so it's unchecked.", "slab": "Cl₉H₂₇N₆₀Si₄₅, over 150 Å². The slab was cut from the bulk crystal, with five atomic planes. Its lowest layers are held at the bulk's places, and their cut bonds are capped with H. Its top was annealed with the learned potential PET-MAD-S 1.6, and r²SCAN+rVV10 then chose among several forms. The crystal's own narrow channels run straight through the slab, to its held back. Its lowest empty level lies at its back. Its lattice is r²SCAN+rVV10's, from our DFT code. Its free atoms were relaxed in r²SCAN in VASP, to a largest force of 0.03 eV/Å.", "threshold_in_r²SCAN": {"eV": 32.3, "between_eV": [31.45, 33.22], "found": "as the middle of those two kicks, to within 2.7%", "the_Si_leaves_just_above_it_as": "Si"}, "doubts": ["Some of these results are doubtful; see the notes after them."], "the_kicked_atoms": {"about": "In r²SCAN, before the kick. Bonds are judged by distance, up to 1.25 times the covalent radii's sum, but none is counted between a compound's cations, and only one for an H on a non-metal. Bader's charges scatter by about 0.1 e between like atoms.", "kicked_mass_Da": 63.5, "depth_of_the_Si_under_the_highest_atom_Å": 1.8, "bonds_to_the_rest_Å": {"Si–N": [1.69, 1.71, 1.73]}, "bonds_within_the_group_Å": {"Si–Cl": [2.07]}, "Bader_charges_e": {"the_kicked_Si": 3.04, "the_whole_group": 2.28, "mean_of_the_atoms_that_hold_it": {"N": -2.21}}, "the_slab's_gap_on_these_k_points_eV": 4.94}, "frozen_removal_energy": {"about": "The energy to take the kicked atoms far away with every atom frozen, theirs and the slab's, as single points on the r²SCAN structure. The slab and the free atoms are each neutral, and each the lowest that a few starting spins led to. The other methods start from r²SCAN's electronic states, and only rVV10 has long-range dispersion. Nothing relaxes, so it's more than a desorption energy.", "eV": {"r²SCAN": 12.67, "r²SCAN+rVV10": 13.0, "PBEsol": 12.81, "RPBE": 11.23, "HSE06": 12.82}, "the_methods": "agree that it costs energy", "spread_eV": 1.77, "spread_%_of_r²SCAN's": 14.0, "moments_in_r²SCAN_μB": {"free SiCl": 1, "the slab that is left": 3.0}}, "trials_in_r²SCAN": [{"kick_eV": 18.04, "outcome": "the Si turned back", "kicked_atoms_that_tore_off_the_Si": ["Cl"], "after_fs": 68, "steps_calculated": 50, "highest_rise_of_the_group's_centre_Å": 2.87, "gained_by_changes_of_spin_state_eV": 0.03, "drift_of_the_total_energy_%_of_the_kick": 0.6}, {"kick_eV": 22.55, "outcome": "the Si turned back", "kicked_atoms_that_tore_off_the_Si": ["Cl"], "after_fs": 56, "steps_calculated": 49, "highest_rise_of_the_group's_centre_Å": 3.07, "gained_by_changes_of_spin_state_eV": 0.04, "drift_of_the_total_energy_%_of_the_kick": 0.4}, {"kick_eV": 28.19, "outcome": "the Si turned back", "kicked_atoms_that_tore_off_the_Si": ["Cl"], "others_that_flew_clear_and_were_taken_out": ["Cl, with 10.91 eV along the normal"], "after_fs": 61, "steps_calculated": 63, "highest_rise_of_the_group's_centre_Å": 3.63, "gained_by_changes_of_spin_state_eV": 0.03, "drift_of_the_total_energy_%_of_the_kick": 0.3}, {"kick_eV": 31.45, "outcome": "the Si turned back", "kicked_atoms_that_tore_off_the_Si": ["Cl"], "others_that_flew_clear_and_were_taken_out": ["Cl, with 11.32 eV along the normal"], "after_fs": 515, "steps_calculated": 371, "highest_rise_of_the_group's_centre_Å": 4.16, "gained_by_changes_of_spin_state_eV": 0.26, "drift_of_the_total_energy_%_of_the_kick": 2.2}, {"kick_eV": 33.22, "outcome": "Si leaves", "kicked_atoms_that_tore_off_the_Si": ["Cl"], "others_that_flew_clear_and_were_taken_out": ["Cl, with 10.78 eV along the normal"], "after_fs": 131, "steps_calculated": 118, "highest_rise_of_the_group's_centre_Å": 5.84, "kinetic_energy_along_the_normal_eV": 1.06, "binding_that_remains_eV": 0.06, "spare_eV": 1.0, "gained_by_changes_of_spin_state_eV": 0.05, "drift_of_the_total_energy_%_of_the_kick": 0.0}, {"kick_eV": 35.09, "outcome": "SiCl leaves, and is so stretched that it may come apart", "kicked_atoms_that_tore_off_the_Si": ["Cl"], "after_fs": 103, "steps_calculated": 103, "highest_rise_of_the_group's_centre_Å": 6.22, "kinetic_energy_along_the_normal_eV": 14.35, "binding_that_remains_eV": 0.18, "spare_eV": 14.11, "gained_by_changes_of_spin_state_eV": 0.05, "drift_of_the_total_energy_%_of_the_kick": 0.2}, {"kick_eV": 43.69, "outcome": "SiCl leaves", "after_fs": 53, "steps_calculated": 62, "highest_rise_of_the_group's_centre_Å": 5.13, "kinetic_energy_along_the_normal_eV": 26.48, "binding_that_remains_eV": 0.29, "spare_eV": 26.16, "gained_by_changes_of_spin_state_eV": 0.01, "drift_of_the_total_energy_%_of_the_kick": 0.1}], "the_slowest_flight_that_left": {"about": "In r²SCAN, after the kick of 33.22 eV. The rise, the kinetic energy and the pull are along the normal, for the centre of mass of the kicked atoms with any ligands that hung on them, less any that have broken away. Their moment is that within the PAW spheres, which hold only part of it.", "columns": ["fs", "rise_Å", "kinetic_energy_eV", "the_cell's_potential_energy_eV", "pull_back_eV_per_Å", "moment_μB"], "rows": [[5.39, 0.53, 30.8, 2.33, 7.49, 0.0], [10.87, 1.04, 26.44, 5.91, 9.02, 0.0], [16.49, 1.53, 22.51, 8.95, 6.71, 0.3], [23.2, 2.06, 19.49, 11.0, 4.04, 0.07], [29.08, 2.51, 17.99, 12.52, 2.91, 0.0], [36.12, 3.02, 16.55, 13.84, 3.07, 0.01], [43.42, 3.52, 14.97, 15.0, 3.12, 0.02], [50.99, 4.02, 13.51, 16.43, 2.68, 0.06], [58.83, 4.51, 12.48, 17.49, 1.61, 0.06], [101.38, 5.0, 1.29, 17.84, 0.5, 0.51], [119.38, 5.51, 1.11, 17.89, 0.2, 0.55]], "hardest_pull_eV_per_Å": 9.02, "at_a_rise_of_Å": 1.04, "as_Si_comes_clear": {"angle_from_the_normal_deg": 44, "kinetic_energy_of_its_sideways_motion_eV": 1.01, "kinetic_energy_of_the_slab_eV": 2.04, "largest_move_of_an_atom_of_the_slab_Å": 1.07}}, "tests_of_the_method": {"The frozen removal energy in r²SCAN on a shifted 2×2 mesh": {"eV": 12.67, "difference_eV": 0.0, "difference_%": 0.0}}, "structure": {"about": "In Å, with atoms counted from 0.", "cell": [[13.158, 0.0, 0.0], [-6.579, 11.395, 0.0], [0.0, 0.0, 22.8]], "symbols": ["Si", "Si", "Si", "Si", "Si", "Si", "Si", "Si", "Si", "N", "N", "N", "N", "N", "N", "N", "N", "N", "N", "N", "N", "Si", "Si", "Si", "Si", "Si", "Si", "Si", "Si", "Si", "N", "N", "N", "N", "N", "N", "N", "N", "N", "N", "N", "N", "Si", "Si", "Si", "Si", "Si", "Si", "Si", "Si", "Si", "N", "N", "N", "N", "N", "N", "N", "N", "N", "N", "N", "N", "Si", "Si", "Si", "Si", "Si", "Si", "Si", "Si", "Si", "N", "N", "N", "N", "N", "N", "N", "N", "N", "N", "N", "N", "Si", "Si", "Si", "Si", "Si", "Si", "Si", "Si", "Si", "N", "N", "N", "N", "N", "N", "N", "N", "N", "N", "N", "N", "H", "H", "H", "H", "H", "H", "H", "H", "H", "H", "H", "H", "H", "H", "H", "H", "H", "H", "H", "H", "H", "H", "H", "H", "H", "H", "H", "Cl", "Cl", "Cl", "Cl", "Cl", "Cl", "Cl", "Cl", "Cl"], "positions": [[1.52, 2.207, 3.197], [1.52, 9.804, 3.197], [8.099, 6.006, 3.197], [3.908, 4.011, 3.197], [10.487, 0.212, 3.197], [-2.672, 7.809, 3.197], [1.152, 5.177, 3.197], [7.731, 1.378, 3.197], [7.731, 8.975, 3.197], [2.193, 3.798, 3.197], [8.772, 0.0, 3.197], [-4.386, 7.597, 3.197], [-0.203, 9.989, 3.197], [6.376, 6.19, 3.197], [-0.203, 2.392, 3.197], [4.609, 2.426, 3.197], [4.609, 10.023, 3.197], [-1.97, 6.225, 3.197], [-4.406, 10.375, 3.197], [2.173, 6.577, 3.197], [8.752, 2.779, 3.197], [5.059, 1.591, 4.649], [5.059, 9.188, 4.649], [-1.52, 5.39, 4.649], [-3.908, 11.183, 4.649], [2.672, 7.384, 4.649], [9.251, 3.586, 4.649], [-1.152, 10.017, 4.649], [5.427, 6.218, 4.649], [-1.152, 2.42, 4.649], [4.386, 0.0, 4.649], [4.386, 7.597, 4.649], [-2.193, 3.798, 4.649], [0.203, 5.205, 4.649], [6.782, 1.406, 4.649], [6.782, 9.003, 4.649], [1.97, 1.372, 4.649], [1.97, 8.969, 4.649], [8.549, 5.171, 4.649], [4.406, 4.818, 4.649], [10.985, 1.02, 4.649], [-2.173, 8.617, 4.649], [1.512, 2.209, 6.097], [1.513, 9.806, 6.097], [8.092, 6.008, 6.097], [3.91, 4.004, 6.097], [10.489, 0.205, 6.097], [-2.669, 7.802, 6.097], [1.156, 5.182, 6.097], [7.736, 1.384, 6.097], [7.736, 8.981, 6.097], [2.193, 3.798, 6.106], [8.772, 0.0, 6.106], [-4.386, 7.597, 6.106], [-0.215, 9.984, 6.098], [6.364, 6.185, 6.098], [-0.215, 2.387, 6.098], [4.619, 2.419, 6.098], [4.619, 10.016, 6.098], [-1.96, 6.217, 6.098], [-4.405, 10.388, 6.098], [2.174, 6.589, 6.098], [8.753, 2.791, 6.098], [5.069, 1.588, 7.557], [5.069, 9.184, 7.557], [-1.51, 5.386, 7.557], [-3.91, 11.193, 7.557], [2.669, 7.395, 7.557], [9.248, 3.596, 7.557], [-1.159, 10.009, 7.557], [5.42, 6.211, 7.557], [-1.16, 2.413, 7.557], [4.386, 0.0, 7.651], [4.386, 7.597, 7.651], [-2.193, 3.798, 7.651], [0.207, 5.188, 7.551], [6.786, 1.39, 7.551], [6.786, 8.987, 7.55], [1.983, 1.384, 7.55], [1.983, 8.98, 7.551], [8.561, 5.182, 7.551], [4.39, 4.824, 7.551], [10.969, 1.025, 7.55], [-2.189, 8.622, 7.551], [1.537, 2.222, 8.992], [1.538, 9.819, 8.993], [8.117, 6.021, 8.993], [3.886, 4.019, 8.993], [10.465, 0.22, 8.992], [-2.693, 7.817, 8.993], [1.155, 5.154, 8.993], [7.735, 1.356, 8.993], [7.735, 8.953, 8.992], [2.193, 3.798, 9.067], [8.772, 0.0, 9.067], [-4.386, 7.597, 9.067], [-0.141, 9.986, 8.922], [6.438, 6.188, 8.922], [-0.141, 2.389, 8.922], [4.58, 2.481, 8.922], [4.58, 10.078, 8.922], [-1.999, 6.279, 8.922], [-4.44, 10.323, 8.922], [2.139, 6.525, 8.922], [8.718, 2.727, 8.922], [4.546, 1.866, 2.36], [4.546, 9.463, 2.36], [-2.033, 5.664, 2.36], [-3.89, 10.602, 2.359], [2.69, 6.803, 2.359], [9.268, 3.005, 2.359], [-0.657, 10.323, 2.36], [5.922, 6.525, 2.36], [-0.657, 2.727, 2.36], [1.971, 1.461, 2.0], [1.971, 9.058, 2.0], [8.55, 5.26, 2.0], [4.328, 4.775, 2.0], [10.907, 0.976, 2.0], [-2.251, 8.573, 2.0], [0.28, 5.159, 2.0], [6.859, 1.361, 2.0], [6.859, 8.958, 2.0], [4.576, 1.95, 9.787], [4.576, 9.547, 9.787], [-2.004, 5.748, 9.786], [-3.978, 10.585, 9.787], [2.6, 6.787, 9.787], [9.179, 2.989, 9.787], [-0.599, 10.255, 9.787], [5.98, 6.458, 9.786], [-0.599, 2.658, 9.787], [2.047, 1.35, 10.796], [2.047, 8.947, 10.797], [8.625, 5.149, 10.797], [4.387, 4.896, 10.797], [10.966, 1.098, 10.796], [-2.192, 8.694, 10.797], [0.145, 5.149, 10.797], [6.725, 1.35, 10.797], [6.724, 8.947, 10.796]], "held_atoms": [0, 1, 2, 3, 4, 5, 6, 7, 8, 9, 10, 11, 12, 13, 14, 15, 16, 17, 18, 19, 20, 21, 22, 23, 24, 25, 26, 27, 28, 29, 30, 31, 32, 33, 34, 35, 36, 37, 38, 39, 40, 41, 105, 106, 107, 108, 109, 110, 111, 112, 113, 114, 115, 116, 117, 118, 119, 120, 121, 122], "kicked_atoms": [84, 132], "direction_of_the_kick": [0, 0, 1], "moves_of_over_0.2_Å_by_the_end_of_the_trial_at_33.22_eV": {"Si 84": [-0.74, 2.29, 5.84], "Si 90": [-0.16, 0.05, 0.11], "N 93": [0.08, 0.29, 0.21], "N 98": [0.35, -0.11, -0.37], "N 103": [-0.16, 0.09, 0.11], "H 123": [-0.45, -0.16, -0.1], "H 131": [0.59, -0.82, -0.33], "Cl 132": [-0.25, 0.47, 6.62], "Cl 135": [0.25, -0.21, 0.06], "Cl 136": [-0.12, -0.32, 0.2], "Cl 138": [0.03, -0.03, 0.27]}}, "notes_on_the_results": {"doubts": ["A kick of 18.04 eV already tears Cl off the Si, which stays. So the kick that the Si needs doesn't show how strongly it's held."]}, "run_times": ["r²SCAN relaxation in VASP (141 atoms): 356 s on 32 vCPUs (AMD EPYC).", "single point in VASP (r²SCAN), 7 runs (139 to 141 atoms): 83 to 797 s each on 32 vCPUs (AMD EPYC).", "single points of a free atom or molecule in VASP, in several spin states (r²SCAN), 4 runs (1 to 2 atoms): 33 to 193 s each on 16 vCPUs (AMD EPYC, Intel Xeon).", "a leg of a r²SCAN trajectory in VASP, 26 runs (141 atoms): 702 to 5,495 s each on 32 vCPUs (AMD EPYC, Intel Xeon).", "single points in VASP (r²SCAN, r²SCAN+rVV10, PBEsol, RPBE), 2 runs (139 to 141 atoms): 182 to 485 s each on 32 vCPUs (AMD EPYC).", "single points of a free atom or molecule in VASP, in several spin states (r²SCAN, r²SCAN+rVV10, PBEsol, RPBE) (2 atoms): 63 s on 16 vCPUs (AMD EPYC).", "r²SCAN single point in VASP, with Bader's charges by critic2 (141 atoms): 138 s on 32 vCPUs (AMD EPYC).", "single points in VASP (r²SCAN, HSE06), 2 runs (139 to 141 atoms): 501 to 1,597 s each on 32 vCPUs (AMD EPYC, Intel Xeon).", "single points of a free atom or molecule in VASP, in several spin states (r²SCAN, HSE06) (2 atoms): 63 s on 16 vCPUs (Intel Xeon)."]}